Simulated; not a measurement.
{"material": "amorphous SiO₂/largely crystalline HfO₂ with an oxide layer of 50% Mg and 50% Sr", "family": "dipole layers between amorphous silica and largely crystalline hafnia", "design": {"dopant": "Mg", "codopant": "Sr", "share": 50}, "added_cations_1e14_per_cm2": {"Mg": 3.63, "Sr": 3.63}, "method": "Learned potentials made this structure. NEP89 quenched the two films, and PET-MAD relaxed them, and then, with every mass set to 25 u, melted the middle of the stack at 5000 K, held it at 3200 K for 4.5 ps, cooled it to 1400 K in 9 ps and then to 100 K, and relaxed it. r²SCAN at 500 eV (PAW, Γ point, dipole correction) then relaxed it for up to 12 steps, towards 0.12 eV/Å. Atoms tagged 0 stayed where the potentials put them, and those tagged 2 moved as one body. The undoped stacks' and crystalline oxides' values were calculated beforehand in the DFT code, with the same PAW files. A threshold shift is the vacuum step of a blank, which is the same stack with a layer of HfO₂, less this stack's.", "check_against_measurements": "This method missed its check: for six elements, differences between mean shifts were 0.32 V off, where 0.25 was allowed and predicting no change gives 0.44. That supports a large change's direction, and not its size. The other quantities are unchecked. Measured with Sr alone, in other stacks: the most negative of five caps of unknown dose (Kirsch et al., Applied Physics Letters, 2008), whose shifts were 0.25 to 0.6 V in size (Sivasubramani et al., VLSI Symposium 2007).", "limits": "There is no silicon channel, gate metal or fixed charge, and the layer was put at the interface by hand. The potentials have no explicit long-range electrostatics. PET-MAD's energies favour large dipoles more than r²SCAN's do, so it probably exaggerates differences between layers. The slab's free faces can set its gap. The melt's height is fixed by an assumed volume for each oxide, which the added thickness mostly repeats.", "note": "This is one small glass. Its step scatters from glass to glass by 0.6 to 1.2 V, depending on the layer, so only the mean of many is a prediction. A state's shares are as the DFT code divides it among the atoms, and another division would give other shares.", "zero_of_the_shifts": "The blank only adds HfO₂ to HfO₂, which should shift nothing, yet its vacuum step lies 0.26 ± 0.05 V from that of the stack with no layer, for an unknown cause. So the zero of these shifts is unsure by about that much, and those from the blank were mostly more negative than the measured ones.", "threshold_shift_of_all_cells_V": {"mean": -0.717, "standard_error": 0.08, "cells": 128, "mean_from_the_stack_with_no_layer": -0.452}, "r2SCAN": {"vacuum_step_hafnia_less_silica_eV": -0.991, "slab_gap_eV": 4.196, "highest_filled_state_shares": {"O": 0.94, "Si": 0.05, "Hf": 0.0, "Sr": 0.01, "Mg": 0.0}, "lowest_empty_state_shares": {"O": 0.43, "Si": 0.01, "Hf": 0.55, "Sr": 0.01, "Mg": 0.01}, "threshold_shift_V": -0.437, "largest_force_left_eV_per_angstrom": 0.115, "dopants": {"Mg": {"effective_coordination_number": 3.83, "oxygen_bond_angstrom": 1.976, "share_of_its_oxygens_on_Si": 0.92, "share_of_its_oxygens_on_Hf": 0.15}, "Sr": {"effective_coordination_number": 5.99, "oxygen_bond_angstrom": 2.561, "share_of_its_oxygens_on_Si": 0.46, "share_of_its_oxygens_on_Hf": 0.75}}, "Si_O_Si_bridges": 39, "oxygens_on_one_Si": 18, "O_O_bonds": 0}, "structure_from_the_learned_potentials": {"cell_angstrom": [10.5, 10.5, 29.0], "elements": "O Si Si Si O O O Si O O O Si Si O Si O Si Si Si O Si O O Si O O O Si Si O O O O O Si O O Si O O Si O O O O Si O O Si O O O O Si O Si O O O Si Si O O Si O O O O O O O O O O O O O O O Hf O O O Hf O O O Hf O O Hf O Hf O O O O Hf O O O Hf O O Hf O O Hf Hf Hf O O O Hf O Hf O O O O O Hf Hf Hf Hf O O O Hf Hf O O Hf O O O Hf Hf Hf O Hf O O O Sr O O Mg Sr Mg O Mg O Sr Mg O Sr O O O", "tags": "0011110000011011100100011010011000111010011111001101010011111000110111101221211111121212122121112112222112212112212122121212211112221222112122211111111111111111", "positions_angstrom": [[3.377, 3.662, 6.092], [4.443, 4.417, 7.076], [7.31, 6.775, 9.14], [3.582, 10.242, 12.567], [8.099, 4.362, 12.541], [2.216, 6.54, 11.741], [4.053, 10.207, 8.54], [3.452, 9.07, 7.538], [10.32, 10.194, 5.905], [0.429, 7.787, 7.189], [9.6, 4.135, 7.403], [1.383, 7.089, 16.683], [4.909, 0.209, 9.817], [0.727, 4.237, 5.448], [1.278, 1.323, 13.312], [4.654, 1.773, 9.941], [0.675, 6.942, 11.405], [1.226, 7.245, 8.537], [0.24, 4.218, 8.522], [3.176, 6.427, 14.214], [5.361, 7.169, 7.02], [0.87, 9.965, 8.36], [9.397, 2.346, 5.415], [9.317, 7.348, 13.704], [0.76, 1.259, 10.215], [4.699, 8.564, 6.634], [6.456, 8.785, 14.522], [9.644, 3.925, 5.816], [10.428, 0.563, 9.035], [0.168, 7.766, 12.73], [9.085, 0.013, 9.723], [4.219, 6.012, 6.953], [7.773, 5.666, 8.048], [6.551, 6.678, 6.028], [1.023, 2.728, 10.832], [2.407, 0.797, 12.244], [10.43, 3.642, 10.003], [0.819, 9.331, 6.86], [1.942, 1.24, 14.802], [2.749, 7.837, 8.375], [1.814, 3.294, 6.295], [8.114, 8.137, 9.537], [0.074, 7.17, 17.62], [4.488, 9.972, 11.247], [0.081, 0.267, 13.33], [3.325, 7.166, 12.795], [6.019, 4.172, 6.683], [0.948, 5.666, 8.633], [7.816, 9.634, 10.161], [6.453, 10.278, 9.557], [9.992, 1.498, 7.782], [9.992, 5.802, 11.372], [1.41, 1.772, 5.884], [4.085, 3.313, 10.098], [2.364, 9.515, 6.409], [7.235, 5.285, 6.538], [4.878, 7.164, 12.417], [2.496, 3.242, 10.558], [0.678, 7.751, 10.008], [6.952, 9.981, 15.459], [8.374, 5.669, 11.693], [4.112, 3.984, 8.6], [5.928, 7.349, 8.548], [10.37, 1.303, 6.201], [7.335, 5.884, 10.49], [0.698, 2.711, 12.51], [1.483, 3.366, 7.893], [8.06, 7.028, 12.648], [9.248, 8.753, 14.425], [4.379, 0.312, 13.837], [4.883, 4.075, 11.199], [8.346, 4.826, 5.422], [6.974, 1.575, 17.881], [3.417, 5.329, 21.768], [10.416, 0.078, 21.765], [8.554, 1.441, 19.987], [6.916, 7.856, 21.578], [3.299, 3.45, 14.631], [5.703, 2.77, 15.007], [3.245, 7.681, 19.389], [6.93, 3.992, 17.402], [1.739, 1.44, 19.85], [1.815, 8.98, 19.318], [10.417, 3.855, 23.154], [9.859, 9.5, 19.001], [8.665, 2.561, 23.525], [1.23, 5.633, 15.978], [1.666, 1.192, 22.047], [5.555, 0.12, 16.161], [5.166, 7.814, 23.533], [3.417, 3.854, 23.15], [6.886, 6.731, 17.746], [5.168, 1.191, 22.048], [7.675, 9.612, 11.776], [8.867, 3.951, 19.256], [1.581, 3.811, 19.046], [3.415, 2.602, 21.564], [8.588, 0.206, 18.306], [4.984, 1.336, 19.871], [1.67, 5.001, 23.584], [3.416, 0.076, 21.762], [8.666, 6.447, 22.065], [1.666, 2.561, 23.518], [4.983, 5.762, 15.984], [5.472, 5.235, 17.879], [8.667, 10.258, 23.581], [10.417, 5.331, 21.772], [6.938, 7.733, 19.423], [10.416, 9.111, 23.16], [3.34, 2.84, 19.235], [3.652, 1.429, 17.443], [5.166, 2.56, 23.52], [10.409, 2.606, 21.566], [7.338, 2.436, 15.966], [5.167, 5.0, 23.583], [0.107, 7.79, 19.53], [10.408, 7.858, 21.579], [8.664, 7.815, 23.54], [7.649, 0.754, 14.678], [6.915, 2.604, 21.565], [8.703, 6.916, 19.907], [8.666, 1.194, 22.05], [7.145, 2.98, 19.436], [5.169, 6.443, 22.061], [6.918, 3.853, 23.153], [6.878, 9.68, 19.115], [5.16, 6.692, 19.78], [5.299, 3.898, 19.505], [5.276, 0.225, 18.262], [3.417, 9.109, 23.157], [6.918, 5.329, 21.77], [1.668, 10.256, 23.578], [0.02, 2.716, 19.44], [5.165, 10.256, 23.579], [1.664, 7.815, 23.532], [8.668, 5.002, 23.585], [3.99, 1.686, 15.293], [3.122, 4.985, 15.792], [6.917, 9.109, 23.159], [3.709, 4.113, 17.544], [1.667, 6.444, 22.062], [6.917, 0.076, 21.765], [3.414, 7.854, 21.576], [1.678, 6.52, 20.0], [1.471, 0.081, 17.635], [8.859, 3.418, 15.384], [7.962, 9.703, 16.678], [8.723, 10.334, 13.3], [5.521, 4.627, 13.256], [6.436, 8.296, 12.639], [1.579, 8.475, 15.838], [9.572, 4.166, 13.797], [10.041, 1.574, 17.808], [4.373, 8.169, 15.741], [0.819, 9.099, 14.142], [9.541, 6.008, 14.504], [8.993, 5.404, 16.98], [2.848, 6.9, 17.463], [4.372, 8.989, 18.242], [2.863, 8.799, 13.046]]}, "structure_after_r2SCAN": {"cell_angstrom": [10.5, 10.5, 29.0], "elements": "O Si Si Si O O O Si O O O Si Si O Si O Si Si Si O Si O O Si O O O Si Si O O O O O Si O O Si O O Si O O O O Si O O Si O O O O Si O Si O O O Si Si O O Si O O O O O O O O O O O O O O O Hf O O O Hf O O O Hf O O Hf O Hf O O O O Hf O O O Hf O O Hf O O Hf Hf Hf O O O Hf O Hf O O O O O Hf Hf Hf Hf O O O Hf Hf O O Hf O O O Hf Hf Hf O Hf O O O Sr O O Mg Sr Mg O Mg O Sr Mg O Sr O O O", "tags": "0011110000011011100100011010011000111010011111001101010011111000110111101221211111121212122121112112222112212112212122121212211112221222112122211111111111111111", "positions_angstrom": [[3.377, 3.662, 6.092], [4.443, 4.417, 7.076], [7.31, 6.777, 9.128], [3.607, 10.268, 12.503], [8.141, 4.371, 12.499], [2.228, 6.548, 11.657], [4.053, 10.207, 8.54], [3.452, 9.07, 7.538], [10.32, 10.194, 5.905], [0.429, 7.787, 7.189], [9.6, 4.135, 7.403], [1.441, 7.06, 16.531], [4.939, 0.228, 9.778], [0.727, 4.237, 5.448], [1.326, 1.364, 13.283], [4.689, 1.79, 9.903], [0.686, 6.955, 11.361], [1.226, 7.245, 8.537], [0.24, 4.218, 8.522], [3.223, 6.468, 14.105], [5.361, 7.169, 7.02], [0.87, 9.965, 8.36], [9.397, 2.346, 5.415], [9.333, 7.376, 13.653], [0.75, 1.261, 10.221], [4.699, 8.564, 6.634], [6.476, 8.775, 14.417], [9.644, 3.925, 5.816], [10.428, 0.563, 9.035], [0.189, 7.779, 12.678], [9.089, 0.016, 9.708], [4.219, 6.012, 6.953], [7.773, 5.666, 8.048], [6.551, 6.678, 6.028], [1.039, 2.736, 10.814], [2.444, 0.843, 12.201], [10.432, 3.64, 9.998], [0.819, 9.331, 6.86], [2.001, 1.281, 14.761], [2.749, 7.837, 8.375], [1.814, 3.294, 6.295], [8.125, 8.14, 9.48], [0.14, 7.127, 17.474], [4.529, 9.998, 11.201], [0.132, 0.305, 13.279], [3.354, 7.192, 12.681], [6.019, 4.172, 6.683], [0.948, 5.666, 8.633], [7.818, 9.634, 10.101], [6.474, 10.297, 9.484], [9.992, 1.498, 7.782], [10.011, 5.814, 11.314], [1.41, 1.772, 5.884], [4.102, 3.315, 10.09], [2.364, 9.515, 6.409], [7.235, 5.285, 6.538], [4.897, 7.192, 12.274], [2.511, 3.228, 10.524], [0.659, 7.783, 9.979], [6.99, 9.988, 15.32], [8.4, 5.68, 11.658], [4.112, 3.984, 8.6], [5.928, 7.349, 8.548], [10.37, 1.303, 6.201], [7.333, 5.899, 10.481], [0.736, 2.751, 12.491], [1.483, 3.366, 7.893], [8.085, 7.042, 12.597], [9.276, 8.796, 14.339], [4.402, 0.311, 13.78], [4.89, 4.065, 11.203], [8.346, 4.826, 5.422], [7.053, 1.559, 17.743], [3.505, 5.301, 21.612], [10.504, 0.05, 21.608], [8.641, 1.41, 19.834], [7.003, 7.828, 21.421], [3.382, 3.466, 14.483], [5.782, 2.78, 14.904], [3.314, 7.664, 19.241], [7.001, 3.976, 17.264], [1.825, 1.417, 19.695], [1.869, 8.939, 19.206], [10.505, 3.827, 22.997], [9.906, 9.435, 18.837], [8.753, 2.533, 23.368], [1.288, 5.612, 15.807], [1.754, 1.164, 21.891], [5.603, 0.125, 16.037], [5.253, 7.786, 23.377], [3.505, 3.826, 22.994], [6.973, 6.713, 17.594], [5.256, 1.163, 21.891], [7.68, 9.604, 11.709], [8.948, 3.904, 19.106], [1.666, 3.789, 18.896], [3.503, 2.574, 21.408], [8.678, 0.188, 18.16], [5.093, 1.324, 19.731], [1.758, 4.973, 23.428], [3.504, 0.048, 21.605], [8.754, 6.419, 21.908], [1.753, 2.533, 23.362], [5.062, 5.771, 15.836], [5.549, 5.226, 17.727], [8.754, 10.23, 23.425], [10.505, 5.303, 21.616], [7.033, 7.705, 19.272], [10.503, 9.083, 23.004], [3.425, 2.829, 19.083], [3.734, 1.439, 17.337], [5.254, 2.532, 23.363], [10.497, 2.578, 21.41], [7.422, 2.425, 15.839], [5.255, 4.972, 23.427], [0.178, 7.738, 19.383], [10.495, 7.83, 21.422], [8.752, 7.787, 23.383], [7.668, 0.755, 14.52], [7.003, 2.576, 21.409], [8.782, 6.856, 19.754], [8.754, 1.166, 21.894], [7.214, 2.953, 19.296], [5.256, 6.415, 21.905], [7.006, 3.825, 22.996], [6.944, 9.647, 18.961], [5.244, 6.684, 19.615], [5.372, 3.891, 19.358], [5.36, 0.207, 18.127], [3.504, 9.081, 23.0], [7.006, 5.301, 21.613], [1.755, 10.228, 23.422], [0.11, 2.684, 19.285], [5.253, 10.228, 23.423], [1.752, 7.787, 23.375], [8.756, 4.974, 23.429], [4.062, 1.718, 15.208], [3.193, 4.992, 15.652], [7.004, 9.081, 23.003], [3.79, 4.094, 17.38], [1.754, 6.416, 21.905], [7.005, 0.048, 21.608], [3.502, 7.826, 21.42], [1.766, 6.482, 19.837], [1.578, 0.051, 17.519], [8.949, 3.396, 15.277], [8.007, 9.725, 16.534], [8.778, 10.359, 13.174], [5.607, 4.682, 13.224], [6.454, 8.296, 12.548], [1.629, 8.468, 15.722], [9.662, 4.186, 13.713], [10.139, 1.534, 17.654], [4.403, 8.193, 15.621], [0.849, 9.123, 14.062], [9.562, 6.03, 14.438], [9.064, 5.374, 16.883], [2.908, 6.872, 17.306], [4.387, 9.007, 18.088], [2.879, 8.821, 12.936]]}, "run_times": ["melt and quench of 2 cells with the learned potential PET-MAD, 64 runs (160 atoms): 1,977 to 6,755 s each on 4 vCPUs (AMD EPYC, Intel Xeon).", "r²SCAN relaxation, 128 runs (160 atoms): 87 to 1,146 s each on 16 vCPUs (AMD EPYC, Intel Xeon).", "HSE06 single point, 4 runs (160 atoms): 406 to 487 s each on 16 vCPUs (AMD EPYC)."]}